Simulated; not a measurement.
{"formula": "NiMn2O4", "space_group": "Fdd2", "property": "band gap", "method": {"name": "HSE06, without phonons or spin–orbit coupling", "program": "dft", "known_error": "In our tests on 44 magnetic insulators of 3d metals, HSE06 missed the measured gap, mostly an edge of absorption, by 0.7 eV on average, and was usually too wide."}, "notes": ["HSE06's band edges were sought on its k-mesh, at points where the ground state's bands lie at or near their edges, and where its own levels pointed to a narrower gap. So a place that symmetry doesn't fix is usually taken from those bands, and is only rough.", "Excitations within a partly filled d shell can absorb light far below this gap.", "Coordinates of k are in the reciprocal axes of the conventional cell.", "The remaining notes are on the crystal's structure and ground state.", "r²SCAN+U can choose the wrong magnetic order, or give one to a crystal that really has none.", "With a U, an order of the d orbitals can distort a crystal far more than it really does."], "values": {"band_gap_eV": 2.87, "gap_type": "indirect", "valence_top_at": "near k = (0.6, 0.38, 0.07)", "conduction_bottom_at": "near k = (1, 0.5, 0)", "least_direct_gap_eV": 2.95, "least_direct_gap_at": "near k = (0.92, 0.5, 0)", "sizes_of_the_largest_moments_within_atomic_spheres_μB": {"Mn": 3.31, "Ni": 1.69}}, "structure": {"cell": {"a": 8.3, "b": 9.401, "c": 7.722}, "sites": [["Ni", "8a", 0, 0, 0], ["Mn", "16b", 0.1169, 0.127, 0.6083], ["O", "16b", 0.0999, 0.115, 0.3594], ["O", "16b", 0.1152, 0.3798, 0.1059]], "relaxed_in": "r²SCAN+U (U = 2.4 eV on Ni and 1.7 eV on Mn)", "starting_structure": "a calculated one from the Materials Project"}, "ground_state": {"method": "r²SCAN+U", "program": "dft", "energy_above_hull_meV_per_atom": 68, "band_gap_eV": 1.49, "magnetic_order": "antiferromagnetic"}, "notes_on_the_results": {"notes": ["The remaining notes are on the crystal's structure and ground state.", "The crystal's relaxation began in space group I4_1/amd with 14 atoms in the primitive cell, and didn't keep that symmetry.", "The crystal lies 68 meV per atom above another structure of this formula, one built by analogy with a form of NiAl₂O₄, in space group P4_122."]}, "run_times": {"this_property": ["HSE06 single point with band energies (14 atoms, 4×4×4 k-mesh, bands at 4 k-points, spin-polarised): 66 s on 16 vCPUs (AMD EPYC)."]}}